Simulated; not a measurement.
{"formula": "Pt0.5Ni0.5Te2", "space_group": "P-3m1", "property": "random alloy", "of": {"alloy": "Pt1-xNixTe2", "x": 0.5}, "method": {"name": "r²SCAN+rVV10 on a special quasirandom cell of 60 atoms, at 0 K and without the entropy of mixing", "program": "The DFT code, and icet 4.0 for the arrangement", "known_error": "We have no test on such alloys, and in our tests on eight alloys of two metals, the mixing energy missed the measured or fitted one by 17 meV per atom on average, and by 48 in Cu–Au."}, "notes": ["Neither end member was found to have moments, and the cell was calculated without spin.", "The distances are means over each shared site's 6 nearest atoms.", "The formation energy is relative to ferromagnetic fcc Ni, fcc Pt and trigonal Te."], "structure": {"cell": {"a": 3.948, "c": 5.318}, "sites": [[{"Pt": 0.5, "Ni": 0.5}, "1a", 0, 0, 0], ["Te", "2d", "1/3", "2/3", 0.2507]], "relaxed_in": "r²SCAN+rVV10", "starting_structure": "one between the relaxed PtTe2 and NiTe2, both begun in the structure of PtTe2, which is a measured one from the Crystallography Open Database"}, "values": {"mixing_energy_meV_per_atom": 7.5, "interaction_parameter_eV_per_shared_site": 0.09, "formation_energy_eV_per_atom": -0.328, "density_g_per_cm3": 8.84, "volume_Å3_per_atom": 23.93, "volume_above_vegards_law_percent": 0.6, "mean_nearest_neighbour_distances_Å": {"Pt–Te": 2.69, "Ni–Te": 2.6}}, "ground_state": {"method": "r²SCAN+rVV10", "program": "dft", "energy_above_hull_meV_per_atom": 7}, "notes_on_the_results": {"notes": ["The mixing energy takes the end members on the cell's own k-points, and would be 7.5 meV per atom with them on their usual meshes. In our tests on small cells of metals, the k-points left errors of up to 4 meV per atom in the mixing energy.", "The structure is the supercell's average, in PtTe2's symmetry, and the atoms lie up to 0.13 Å from its sites. A learned potential took the relaxation's first steps, and DFT finished it.", "Another structure of this formula, one from Alexandria in space group P2/m, lies 3 meV per atom above the crystal, which counts as a tie, and has nearly the same volume."]}, "run_times": {"this_property": ["r²SCAN+rVV10 single point, 11 runs: from 4 s (3 atoms, 144 k-points, spin-polarised) to 9 s (3 atoms, 486 k-points, spin-polarised, light settings) on 4 vCPUs, summing to 74 s.", "r²SCAN+rVV10 single point, 5 runs: from 7 s (6 atoms, 288 k-points, spin-polarised, light settings) to 4.0 min (60 atoms, 80 k-points) on 16 vCPUs (AMD EPYC), summing to 4.9 min.", "r²SCAN+rVV10 relaxation, 3 runs (3 atoms): from 8 s (486 k-points, 8 steps) to 58 s (3,757 k-points, 6 steps) on 4 vCPUs, summing to 79 s.", "r²SCAN+rVV10 relaxation, 4 runs (6 steps): from 16 s (3 atoms, 3,757 k-points) to 4.3 min (60 atoms, 36 k-points) on 16 vCPUs (AMD EPYC), summing to 5.5 min.", "r²SCAN+rVV10 single point with band energies, 2 runs (3 atoms, 800 k-points): 8 s (bands at 359 k-points) and 10 s (bands at 406 k-points) on 4 vCPUs (AMD EPYC).", "r²SCAN+rVV10 single point with density of states (3 atoms, 2,156 k-points): 14 s on 4 vCPUs (Intel Xeon Platinum 8488C).", "r²SCAN+rVV10+SOC single point with density of states (3 atoms, 2,156 k-points): 9 s on 16 vCPUs (AMD EPYC).", "The learned potential PET-OMat, first guess at the structure, which DFT may not use (3 atoms): 8 s on 4 vCPUs (Intel Xeon).", "The learned potential PET-MAD, relaxations of the shaken end members, with the choice of their supercell (60 atoms): 24 s on 4 vCPUs (Intel Xeon).", "icet and the learned potential PET-MAD, search for a special quasirandom structure, and its relaxation to start DFT from (60 atoms): 20 s on 4 vCPUs (Intel Xeon).", "Together these used 3.1 vCPU-hours.", "Of these, the runs added for a random alloy's supercell (methods run: r²SCAN+rVV10, a learned potential) used 3.0 vCPU-hours.", "A calculation may also rest on runs that weren't added for it.", "Its runs, timed or not, include those on its pure end members."]}}